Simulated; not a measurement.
{"film": "amorphous HfSiO₄", "guest": "Re", "method": "Plane-wave PAW DFT in our DFT code, at Γ, in fixed periodic cells with one added atom of the guest. Many starts were proposed by a learned potential, and r²SCAN found every structure here, with a cutoff of 330 eV, coarse grids and a held total spin. Energies are single points at those structures, with a free spin and the program's search for lower electronic states, in r²SCAN, r²SCAN+rVV10 and PBEsol at 570 eV, and in HSE06 and DD-PBE0 at 510 eV. (The cutoffs are smooth, and the program's warnings quote their upper ends, 10% higher.) Another method may prefer another site, spin or path than r²SCAN's. DD-PBE0 is PBE0 with 1/ε∞ of exact exchange, here 0.33. A full shell with a wide gap was tested for a magnetic state only in r²SCAN. There is no spin–orbit coupling, and no thermal or zero-point term. A cell's highest filled and lowest empty Kohn–Sham levels are given where they lie at the guest, shifted for its images, which can put them outside the gap.", "cells": "The film is modelled by 6 periodic cells, with no surface, which were chosen from 8 for a low energy, a wide gap and few dangling bonds. First the learned potential PET-MAD-S 1.6 quenched them from the melt at a median rate of about 70 K/ps, with springs to keep hot anions from pairing. r²SCAN, in an earlier build of our DFT code, then aged each by keeping whichever of over 100 local disturbances lowered it, and r²SCAN+rVV10 relaxed it to zero stress. This record uses 3 of them.", "check_against_measurements": "We found no measured energy of solution or charge level to check these against. Ten ions' bonds in silica, two silicate glasses and As₂Se₃ were a mean of 3.7% from those in X-ray absorption, and mostly too long, which missed our mark of 3%. The measured ions have compensating charges nearby, which these lack, and six are in a glass of another composition.", "known_errors": "Cells scatter by a median 0.14 eV, and in 10 trials another seed's first search moved the stablest energy by a mean of 0.15 eV (each about 6% of a typical one), and at worst by 0.65 eV. In cells four times as large, 9 energies at charge +1 moved by a mean of 0.02 eV (about 1%), 16 at +2 by 0.10 eV (2%), and 10 at higher charges by 0.25 eV (5%), and at worst by 0.53 eV. About a tenth of charged sites have a potential that is centred away from the guest, and can be further off. VASP's r²SCAN, at the same structures, differed from 21 energies of solution by a mean of 0.04 eV (1.5%). A search twice as hard found a site over 0.1 eV lower for 16 of 81 charges, and ended that much higher for 3. Real films have rarer and deeper sites, and other defects, than a few small cells do, and their density may differ.", "film_alone": {"atoms_in_a_cell": {"Hf": 18, "O": 72, "Si": 18}, "density_g_per_cm3": 5.52, "r²SCAN_permittivity_at_Γ_as_a_median_of_three_cells": {"static": 8.7, "optical": 3.03}, "gap_at_Γ_eV": {"r²SCAN": 4.81, "r²SCAN+rVV10": 4.77, "PBEsol": 4.25, "HSE06": 5.96, "DD-PBE0": 7.52}}, "definitions": "An energy of solution is that of moving one atom from its own crystal (hcp Re, relaxed in each semilocal method on a dense mesh), or from the vacuum, to the lowest site found in a cell. Any electrons go to or from the middle of that method's gap. A real contact sets another Fermi level, and each eV higher adds the charge × 1 eV, so a negative energy needn't mean that the metal dissolves. A charge is the whole cell's, and needn't be the guest's oxidation state. Its images are corrected by Kumagai and Oba's scheme. Charges from 0 to +4 were tried. A learned potential relaxed over 100 starts in a cell, in its voids and its bonds, and at each charge r²SCAN relaxed the lowest few and some others. In cell 1 r²SCAN also started from low sites found there for Ga, Co and Ir. In cell 2 r²SCAN also started from low sites found there for Ge, Nb and Sb. In cell 3 r²SCAN also started from low sites found there for Ni, Mg and Zr. The guest replaces no atom, so a slow reaction with the film could end lower. A charge has values only if r²SCAN leaves no loose electron, hole or spin in the film in at least half of the cells, though the film's own bonds may take up or give a pair of electrons. A level under 0 or over the gap lies in a band. Two of the film's atoms count as bonded up to 0.33 Å over their covalent radii's sum, unless both are Si, Ge, B or P and they share two or more N, O or C neighbours. A bond is listed as broken or made only if their distance also changes by over 0.5 Å, and a metal's contacts with metals, Si or Ge aren't listed.", "stablest_charge_at_mid-gap": {"r²SCAN": "+2", "r²SCAN+rVV10": "+2", "PBEsol": "+2", "HSE06": "+2", "DD-PBE0": "+2"}, "its_mean_energy_of_solution_eV": {"from_its_crystal": {"r²SCAN": 3.79, "r²SCAN+rVV10": 3.74, "PBEsol": 4.59}, "from_the_free_atom": {"r²SCAN": -3.71, "r²SCAN+rVV10": -4.22, "PBEsol": -4.2, "HSE06": -3.49, "DD-PBE0": -3.61}}, "references'_moments_μB": {"the_free_atom": 5.0}, "mean_charge_levels_over_the_valence_edge_eV": {"r²SCAN": {"+4/+3": 1.56, "+3/+2": 1.83, "+2/+1": 2.84, "+1/0": 3.31}, "r²SCAN+rVV10": {"+4/+3": 1.57, "+3/+2": 1.84, "+2/+1": 2.82, "+1/0": 3.28}, "PBEsol": {"+4/+3": 1.48, "+3/+2": 1.71, "+2/+1": 2.36, "+1/0": 2.65}, "HSE06": {"+4/+3": 2.39, "+3/+2": 2.63, "+2/+1": 3.63, "+1/0": 4.2}, "DD-PBE0": {"+4/+3": 3.25, "+3/+2": 3.51, "+2/+1": 4.53, "+1/0": 5.18}}, "methods_agree_on": {"the_stablest_charge": true, "the_sign_from_its_crystal": true, "the_sign_from_the_free_atom": true}, "by_charge": {"0": {"mean_from_its_crystal_eV": {"r²SCAN": 5.13, "r²SCAN+rVV10": 5.06, "PBEsol": 5.35}, "mean_from_the_free_atom_eV": {"r²SCAN": -2.37, "r²SCAN+rVV10": -2.9, "PBEsol": -3.44, "HSE06": -1.62, "DD-PBE0": -1.43}, "r²SCAN_lowest_sites": {"cell 1": {"from_its_crystal_eV": 5.26, "film's_bonds_changed": {"broken": {"Si–O": 1}}, "neighbours_Å": "O 2.05, O 2.07, O 2.15, O 2.21", "guest's_Bader_charge_e": 0.51, "cell's_moment_μB": 1.0, "guest's_Hirshfeld_moment_μB": 0.81, "highest_filled_level": {"over_the_film's_valence_edge_eV": 2.67, "share_on_the_guest": 0.52}, "lowest_empty_level": {"over_the_film's_valence_edge_eV": 4.26, "share_on_the_guest": 0.52}, "atoms_within_3.6_Å_of_the_guest_xyz": "O 0.28 -0.11 2.03; O -1.96 -0.42 0.53; O -0.21 -0.21 -2.13; O 2.19 -0.16 -0.19; Hf 1.66 -1.48 1.46; Hf -2.08 -0.96 -1.51; Hf -0.02 1.86 2.03; O -0.85 -2.52 -0.84; Hf 1.45 -1.57 -1.89; O 1.61 2.35 -1.35; Si -2.91 0.51 1.48; O 1.74 -2.79 -0.28; O -1.98 1.70 2.03; Hf 0.52 1.45 -3.05; O 0.26 -3.02 1.66; O -2.80 1.00 -1.84"}, "cell 2": {"from_its_crystal_eV": 5.04, "film's_bonds_changed": "none", "neighbours_Å": "O 1.94, O 2.09, O 2.44", "guest's_Bader_charge_e": 0.51, "cell's_moment_μB": 3.0, "guest's_Hirshfeld_moment_μB": 2.44, "highest_filled_level": {"over_the_film's_valence_edge_eV": 2.25, "share_on_the_guest": 0.67}, "lowest_empty_level": {"over_the_film's_valence_edge_eV": 3.94, "share_on_the_guest": 0.54}, "atoms_within_3.6_Å_of_the_guest_xyz": "O 0.28 0.60 -1.83; O -1.17 -0.39 1.68; O 1.61 1.76 0.52; Hf -1.61 1.70 -1.48; Hf -2.60 -1.03 0.28; O 2.83 -0.96 -0.31; Hf -0.08 2.90 0.97; Si -1.06 0.61 2.97; O -2.09 2.50 0.51; O -3.17 0.66 -0.63; O -0.26 1.95 2.71; O -1.83 -2.82 -0.05; O 0.58 -3.18 -0.93; Hf 3.24 1.16 -0.31; O -0.32 3.32 -0.99; O 1.86 -1.21 2.82"}, "cell 3": {"from_its_crystal_eV": 5.09, "film's_bonds_changed": {"broken": {"Hf–O": 1}}, "neighbours_Å": "O 2.04, O 2.08, O 2.16, O 2.24, Hf 2.75, Hf 2.78", "guest's_Bader_charge_e": 0.49, "cell's_moment_μB": 1.0, "guest's_Hirshfeld_moment_μB": 0.87, "highest_filled_level": {"over_the_film's_valence_edge_eV": 2.34, "share_on_the_guest": 0.58}, "lowest_empty_level": {"over_the_film's_valence_edge_eV": 3.84, "share_on_the_guest": 0.63}, "atoms_within_3.6_Å_of_the_guest_xyz": "O 0.77 1.85 0.39; O -0.79 -1.92 -0.02; O 1.63 -1.41 0.18; O -1.82 1.30 -0.03; Hf -1.38 -1.02 -2.14; Hf -2.49 -0.80 0.94; Si 0.60 -2.70 0.29; Hf -0.77 2.06 1.77; O -0.86 2.69 -1.97; Si -2.05 2.65 -0.93; O -2.27 0.88 2.50; O -3.11 -1.31 -1.08"}}}, "+1": {"mean_from_its_crystal_eV": {"r²SCAN": 4.23, "r²SCAN+rVV10": 4.17, "PBEsol": 4.83}, "mean_from_the_free_atom_eV": {"r²SCAN": -3.28, "r²SCAN+rVV10": -3.79, "PBEsol": -3.96, "HSE06": -2.84, "DD-PBE0": -2.85}, "r²SCAN_lowest_sites": {"cell 1": {"from_its_crystal_eV": 3.73, "charge_correction_in_that_eV": 0.15, "film's_bonds_changed": {"broken": {"Hf–O": 5, "Si–O": 2}, "made": {"Hf–O": 4}}, "neighbours_Å": "O 1.98, O 2.04, O 2.15, O 2.31, Si 2.31", "guest's_Bader_charge_e": 0.91, "cell's_moment_μB": 2.0, "guest's_Hirshfeld_moment_μB": 1.61, "highest_filled_level": {"over_the_film's_valence_edge_eV": 3.16, "share_on_the_guest": 0.67}, "lowest_empty_level": {"over_the_film's_valence_edge_eV": 4.25, "share_on_the_guest": 0.57}, "atoms_within_3.6_Å_of_the_guest_xyz": "O -1.42 0.82 1.10; O 0.15 1.79 -0.96; O 1.41 -1.10 -1.21; O -0.07 -2.25 0.49; Si 1.35 0.01 1.88; O 2.46 -1.26 1.49; Si -1.64 2.27 1.76; Hf 1.94 -2.70 0.03; O -3.02 -1.19 -0.75; Si 2.62 -0.40 -2.06; Si -0.18 3.31 -0.60; O 0.62 -0.36 3.30; O -0.45 -0.56 -3.36; O 2.41 1.21 2.25"}, "cell 2": {"from_its_crystal_eV": 4.37, "charge_correction_in_that_eV": 0.17, "film's_bonds_changed": {"made": {"Hf–O": 1}}, "neighbours_Å": "O 1.97, O 2.05, O 2.15, O 2.17, Hf 2.65", "guest's_Bader_charge_e": 0.91, "cell's_moment_μB": 2.0, "guest's_Hirshfeld_moment_μB": 1.57, "highest_filled_level": {"over_the_film's_valence_edge_eV": 1.92, "share_on_the_guest": 0.62}, "lowest_empty_level": {"over_the_film's_valence_edge_eV": 3.51, "share_on_the_guest": 0.5}, "atoms_within_3.6_Å_of_the_guest_xyz": "O -0.24 -0.07 -1.96; O 1.20 1.66 -0.10; O -0.39 0.90 1.92; O -1.47 -1.20 1.05; Hf -0.63 2.51 0.56; Si -1.39 -0.28 2.41; Hf 2.71 0.45 -0.56; Hf -2.10 1.15 -1.82; O 2.47 -1.74 -0.63; O -2.61 1.84 0.21; O -1.00 2.92 -1.34; O -3.23 -0.34 -0.99; O 1.50 -2.02 2.55"}, "cell 3": {"from_its_crystal_eV": 4.58, "charge_correction_in_that_eV": 0.21, "film's_bonds_changed": {"broken": {"Hf–O": 1}}, "neighbours_Å": "O 2.00, O 2.02", "guest's_Bader_charge_e": 0.84, "cell's_moment_μB": 4.0, "guest's_Hirshfeld_moment_μB": 3.59, "highest_filled_level": {"over_the_film's_valence_edge_eV": 1.79, "share_on_the_guest": 0.64}, "lowest_empty_level": {"over_the_film's_valence_edge_eV": 3.84, "share_on_the_guest": 0.75}, "atoms_within_3.6_Å_of_the_guest_xyz": "O 1.26 0.46 -1.48; O -1.14 -0.90 1.41; O 0.42 1.74 2.36; Hf -0.09 1.58 -2.62; Si 2.86 0.33 -1.08; O 3.12 1.33 0.16; O 3.16 -1.20 -0.67; Si -2.38 -0.61 2.44; O -3.20 -0.74 -1.19; Hf -0.96 -3.04 1.56"}}}, "+2": {"mean_from_its_crystal_eV": {"r²SCAN": 3.79, "r²SCAN+rVV10": 3.74, "PBEsol": 4.59}, "mean_from_the_free_atom_eV": {"r²SCAN": -3.71, "r²SCAN+rVV10": -4.22, "PBEsol": -4.2, "HSE06": -3.49, "DD-PBE0": -3.61}, "r²SCAN_lowest_sites": {"cell 1": {"from_its_crystal_eV": 2.92, "charge_correction_in_that_eV": 0.68, "film's_bonds_changed": {"broken": {"Hf–O": 4, "Si–O": 2}, "made": {"Hf–O": 4}}, "neighbours_Å": "O 1.96, O 1.96, O 2.13, O 2.16, Si 2.42", "guest's_Bader_charge_e": 1.34, "cell's_moment_μB": 3.0, "guest's_Hirshfeld_moment_μB": 2.36, "highest_filled_level": {"over_the_film's_valence_edge_eV": 1.24, "share_on_the_guest": 0.59}, "lowest_empty_level": {"over_the_film's_valence_edge_eV": 3.16, "share_on_the_guest": 0.66}, "atoms_within_3.6_Å_of_the_guest_xyz": "O 0.22 1.76 -0.83; O -1.33 0.81 1.18; O 1.45 -1.04 -1.18; O -0.03 -2.09 0.54; Si 1.45 0.02 1.94; O 2.52 -1.19 1.47; O -2.95 -1.14 -0.72; Si -1.59 2.28 1.81; Si -0.14 3.32 -0.55; Hf 2.05 -2.68 0.00; O 0.66 -0.37 3.29; Si 2.67 -0.34 -2.06; O -0.41 -0.55 -3.34; O 2.37 1.33 2.20; Si -1.15 -3.12 1.22"}, "cell 2": {"from_its_crystal_eV": 4.18, "charge_correction_in_that_eV": 0.78, "film's_bonds_changed": {"broken": {"Hf–O": 1}}, "neighbours_Å": "O 2.04, O 2.04, O 2.12, O 2.22", "guest's_Bader_charge_e": 1.31, "cell's_moment_μB": 3.0, "guest's_Hirshfeld_moment_μB": 2.56, "highest_filled_level": {"over_the_film's_valence_edge_eV": 1.6, "share_on_the_guest": 0.73}, "lowest_empty_level": {"over_the_film's_valence_edge_eV": 3.4, "share_on_the_guest": 0.6}, "atoms_within_3.6_Å_of_the_guest_xyz": "O -1.21 1.42 -0.82; O -1.75 -0.70 0.78; O 1.59 0.85 -1.11; O 1.42 -1.31 1.11; O -0.18 0.39 -3.07; Si -1.44 1.25 -2.45; Hf -3.12 0.78 -0.10; Si 2.77 1.63 -0.25; O 3.10 0.72 1.05; Si 0.89 -2.81 1.62; O -1.49 -2.68 -1.49; Si 3.04 -0.84 1.40; O -2.62 0.12 -2.44; Hf -1.01 -1.58 -3.06"}, "cell 3": {"from_its_crystal_eV": 4.27, "charge_correction_in_that_eV": 0.75, "film's_bonds_changed": {"broken": {"Hf–O": 1}, "made": {"Hf–O": 1}}, "neighbours_Å": "O 2.02, O 2.08, O 2.09, O 2.25", "guest's_Bader_charge_e": 1.33, "cell's_moment_μB": 3.0, "guest's_Hirshfeld_moment_μB": 2.56, "highest_filled_level": {"over_the_film's_valence_edge_eV": 1.67, "share_on_the_guest": 0.75}, "lowest_empty_level": {"over_the_film's_valence_edge_eV": 3.42, "share_on_the_guest": 0.69}, "atoms_within_3.6_Å_of_the_guest_xyz": "O -0.17 1.03 1.73; O -1.57 -1.24 0.57; O 0.42 -0.45 -2.00; O 2.12 0.59 -0.47; Si 2.07 -0.47 -1.76; Si 0.75 0.72 3.07; Hf -0.62 0.91 -3.27; Si -2.94 -1.08 1.49; O 2.56 -1.94 -1.36"}}}, "+3": {"mean_from_its_crystal_eV": {"r²SCAN": 4.37, "r²SCAN+rVV10": 4.29, "PBEsol": 5.01}, "mean_from_the_free_atom_eV": {"r²SCAN": -3.14, "r²SCAN+rVV10": -3.67, "PBEsol": -3.78, "HSE06": -3.13, "DD-PBE0": -3.36}, "r²SCAN_lowest_sites": {"cell 1": {"from_its_crystal_eV": 4.15, "charge_correction_in_that_eV": 1.58, "film's_bonds_changed": {"broken": {"Hf–O": 5, "Si–O": 2}, "made": {"Hf–O": 4}}, "neighbours_Å": "O 1.87, O 1.87, O 2.05, O 2.08, Si 2.45", "guest's_Bader_charge_e": 1.63, "cell's_moment_μB": 2.0, "guest's_Hirshfeld_moment_μB": 1.53, "highest_filled_level": {"over_the_film's_valence_edge_eV": -0.02, "share_on_the_guest": 0.56}, "lowest_empty_level": {"over_the_film's_valence_edge_eV": 0.99, "share_on_the_guest": 0.58}, "atoms_within_3.6_Å_of_the_guest_xyz": "O -1.25 0.75 1.17; O 0.24 1.66 -0.83; O -0.06 -1.98 0.53; O 1.44 -0.95 -1.17; Si 1.53 0.03 1.91; O 2.56 -1.17 1.42; O -2.91 -1.13 -0.77; Si -1.55 2.26 1.83; O 0.69 -0.35 3.23; Si -0.08 3.31 -0.61; Si 2.68 -0.30 -2.09; Hf 2.12 -2.68 -0.08; O -0.36 -0.54 -3.40; O 2.39 1.37 2.13; O -0.85 3.28 0.80; Si -1.14 -3.11 1.16"}, "cell 2": {"from_its_crystal_eV": 4.47, "charge_correction_in_that_eV": 1.48, "film's_bonds_changed": {"broken": {"Hf–O": 3}, "made": {"Hf–O": 2}}, "neighbours_Å": "O 1.98, O 2.01, O 2.11, O 2.20", "guest's_Bader_charge_e": 1.88, "cell's_moment_μB": 4.0, "guest's_Hirshfeld_moment_μB": 3.36, "highest_filled_level": {"over_the_film's_valence_edge_eV": -0.21, "share_on_the_guest": 0.56}, "lowest_empty_level": {"over_the_film's_valence_edge_eV": 2.12, "share_on_the_guest": 0.79}, "atoms_within_3.6_Å_of_the_guest_xyz": "O -1.67 -0.70 0.79; O -1.22 1.31 -0.91; O 1.56 0.89 -1.11; O 1.37 -1.24 1.19; O -0.28 0.02 -2.93; Si -1.51 1.05 -2.54; O -1.43 -2.37 -1.64; Si 2.75 1.70 -0.26; O 3.00 0.80 1.08; Hf -3.16 0.92 -0.05; Si 0.90 -2.78 1.73; Si 3.00 -0.75 1.45"}, "cell 3": {"from_its_crystal_eV": 4.48, "charge_correction_in_that_eV": 1.74, "film's_bonds_changed": {"made": {"Hf–O": 1}}, "neighbours_Å": "O 1.99, O 2.06, O 2.09, O 2.17, O 2.34", "guest's_Bader_charge_e": 1.86, "cell's_moment_μB": 4.0, "guest's_Hirshfeld_moment_μB": 3.22, "highest_filled_level": {"over_the_film's_valence_edge_eV": 0.55, "share_on_the_guest": 0.6}, "lowest_empty_level": {"over_the_film's_valence_edge_eV": 2.61, "share_on_the_guest": 0.7}, "atoms_within_3.6_Å_of_the_guest_xyz": "O -0.33 1.15 -1.59; O -1.59 -1.21 -0.50; O 1.12 1.69 0.49; O 0.42 -1.58 1.42; O 0.82 -1.47 -1.63; O -2.92 0.76 0.69; Si -3.10 -0.63 -0.11; Hf 0.10 3.13 -0.74; O 3.08 0.12 1.25; Si 2.75 1.67 0.87; Hf -0.82 -2.61 -1.96; Hf 0.25 0.26 -3.38; O 2.17 0.57 -2.62; Si 1.54 -2.81 1.54"}}}, "+4": {"mean_from_its_crystal_eV": {"r²SCAN": 5.21, "r²SCAN+rVV10": 5.11, "PBEsol": 5.65}, "mean_from_the_free_atom_eV": {"r²SCAN": -2.3, "r²SCAN+rVV10": -2.85, "PBEsol": -3.14, "HSE06": -2.54, "DD-PBE0": -2.84}, "r²SCAN_lowest_sites": {"cell 1": {"from_its_crystal_eV": 4.71, "charge_correction_in_that_eV": 2.25, "film's_bonds_changed": {"broken": {"Hf–O": 3, "Si–O": 1}, "made": {"Hf–O": 3, "Si–O": 1}}, "neighbours_Å": "O 1.98, O 2.01, O 2.02, O 2.02, O 2.08, O 2.25", "guest's_Bader_charge_e": 2.28, "cell's_moment_μB": 3.0, "guest's_Hirshfeld_moment_μB": 2.27, "highest_filled_level": {"over_the_film's_valence_edge_eV": 0.35, "share_on_the_guest": 0.54}, "lowest_empty_level": {"over_the_film's_valence_edge_eV": 2.11, "share_on_the_guest": 0.67}, "atoms_within_3.6_Å_of_the_guest_xyz": "O -1.61 0.98 0.61; O -0.65 0.44 -1.85; O 1.36 -1.26 -0.80; O 1.61 1.14 -0.46; O 0.59 -0.44 1.95; O -1.43 -1.41 1.01; Si -0.20 -1.92 2.04; Si -2.51 -0.11 1.45; Si -1.27 1.95 -1.93; O -0.38 3.02 -1.16; Hf 3.17 -0.27 -0.79; Si 1.29 -2.38 -2.16; O 1.81 2.43 1.70; O 0.92 -2.99 1.53; Hf 1.43 3.22 -0.33; O 0.21 -3.30 -1.35"}, "cell 2": {"from_its_crystal_eV": 5.63, "charge_correction_in_that_eV": 2.45, "film's_bonds_changed": {"broken": {"Hf–O": 7}, "made": {"Hf–O": 3}}, "neighbours_Å": "O 1.90, O 1.98, O 2.04, O 2.15, O 2.28, O 2.56", "guest's_Bader_charge_e": 2.26, "cell's_moment_μB": 3.0, "guest's_Hirshfeld_moment_μB": 2.38, "highest_filled_level": {"over_the_film's_valence_edge_eV": -0.73, "share_on_the_guest": 0.56}, "lowest_empty_level": {"over_the_film's_valence_edge_eV": 1.49, "share_on_the_guest": 0.68}, "atoms_within_3.6_Å_of_the_guest_xyz": "O -1.41 -1.13 -0.58; O 0.27 -1.54 1.21; O 1.13 -1.27 -1.12; O -1.22 1.31 -1.20; O -1.14 1.23 1.55; O 2.15 1.28 0.53; Hf -0.22 -3.01 -0.23; O 1.39 2.61 -1.43; Hf -2.82 -0.14 -1.73; Si 2.33 1.29 2.18; O 2.16 -0.17 2.69; Si 1.23 -2.03 -2.58; Si -2.78 0.93 1.95; O -3.45 0.51 0.53; Si -0.49 2.53 2.47"}, "cell 3": {"from_its_crystal_eV": 5.28, "charge_correction_in_that_eV": 2.94, "film's_bonds_changed": {"broken": {"Hf–O": 4}, "made": {"Hf–O": 4}}, "neighbours_Å": "O 1.91, O 2.00, O 2.01, O 2.02, O 2.10", "guest's_Bader_charge_e": 2.25, "cell's_moment_μB": 3.0, "guest's_Hirshfeld_moment_μB": 2.32, "highest_filled_level": {"over_the_film's_valence_edge_eV": -0.3, "share_on_the_guest": 0.57}, "lowest_empty_level": {"over_the_film's_valence_edge_eV": 1.88, "share_on_the_guest": 0.68}, "atoms_within_3.6_Å_of_the_guest_xyz": "O 0.73 -1.27 -1.22; O 0.77 1.62 0.87; O -0.17 1.24 -1.57; O -1.61 -1.11 -0.52; O 0.36 -1.38 1.55; Si 2.45 1.75 0.91; O -2.98 0.81 0.64; O 3.02 0.24 0.91; Si -3.13 -0.57 -0.19; Hf -0.84 -2.47 -2.04; Hf 0.25 3.23 -0.82; Hf 0.31 0.32 -3.33; Si 1.39 -2.69 1.64; O 2.28 0.40 -2.64"}}}}, "doubts": ["The cells are too small for a higher charge, which may be stabler.", "Some of these results are doubtful; see the notes after them."], "notes_on_the_results": {"doubts": ["At charge +1, the cells' sites rank quite differently in PBEsol than in r²SCAN, so the mean there is probably too high, and its levels unsure.", "At charge +3, the cells' sites rank quite differently in DD-PBE0 than in r²SCAN, so the mean there is probably too high, and its levels unsure."]}, "run_times": ["the guest's starting places, by geometry alone, 3 runs: 6 to 7 s each on 4 vCPUs (AMD EPYC 9755).", "relaxations with a learned potential, and not DFT, 30 runs (109 atoms): 5 to 16 s each on one shared H100.", "relaxations at each charge, in r²SCAN at the searches' cutoff, in our DFT code, 3 runs (109 atoms): 379 to 550 s each on one H100.", "relaxations at each charge, in r²SCAN at the searches' cutoff, in our DFT code, 15 runs (109 atoms): 1,249 to 3,482 s each on 4 vCPUs (AMD EPYC 9755).", "single points in r²SCAN, then r²SCAN+rVV10, then PBEsol, with the search for lower states, in our DFT code, 18 runs (108 to 109 atoms): 161 to 563 s each on 8 vCPUs (AMD EPYC, AMD EPYC 9755).", "single points in HSE06, then DD-PBE0, with the search for lower states, in our DFT code, 3 runs (108 atoms): 18 to 23 s each on one H200.", "relaxations of the film with the guest taken out, in r²SCAN at the searches' cutoff, in our DFT code, 5 runs (108 atoms): 256 to 1,298 s each on 4 vCPUs (AMD EPYC 9755).", "single points in r²SCAN, with the search for lower states, in our DFT code, 4 runs (108 atoms): 93 to 448 s each on 8 vCPUs (AMD EPYC 9755).", "single points in HSE06, then DD-PBE0, with the search for lower states, in our DFT code, 15 runs (109 atoms): 33 to 60 s each on one H100.", "the free atom in r²SCAN, in our DFT code (1 atoms): 25 s on 8 vCPUs (AMD EPYC).", "the free atom in r²SCAN+rVV10, in our DFT code (1 atoms): 38 s on 8 vCPUs (AMD EPYC).", "the free atom in PBEsol, in our DFT code (1 atoms): 18 s on 8 vCPUs (AMD EPYC).", "the free atom in HSE06, in our DFT code (1 atoms): 29 s on 8 vCPUs (AMD EPYC).", "the free atom in DD-PBE0, in our DFT code (1 atoms): 52 s on 8 vCPUs (AMD EPYC 9755).", "the guest's own crystal, relaxed in r²SCAN, in our DFT code (2 atoms): 18 s on 8 vCPUs (AMD EPYC).", "the guest's own crystal, relaxed in r²SCAN+rVV10, in our DFT code (2 atoms): 19 s on 8 vCPUs (AMD EPYC).", "the guest's own crystal, relaxed in PBEsol, in our DFT code (2 atoms): 13 s on 8 vCPUs (AMD EPYC)."]}